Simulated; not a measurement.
{"formula": "AgAu2Zn", "space_group": "Cmmm", "property": "Mössbauer parameters", "of": {"nucleus": "197Au"}, "method": {"name": "r²SCAN", "program": "dft", "known_error": "Those of linear gold(I) were 11 to 38% too small, and those of square-planar gold(III) up to 1.9 mm/s off, most of all where the measured one is near zero."}, "notes": ["Spin–orbit coupling is left out, which can move the gradients at and beside Au. In our tests it moved some heavy elements' by next to nothing, and Bi's in Bi₂Se₃ by over half.", "Where the asymmetry is near 1, the signs and Vzz's axis say little."], "values": {"sites": {"Au": {"isomer_shift_mm_per_s": null, "quadrupole_splitting_mm_per_s": 0.98, "Vzz_1e21_V_per_m2": 8.02, "asymmetry": 0.97}}}, "structure": {"cell": {"a": 5.758, "b": 7.752, "c": 2.979}, "sites": [["Ag", "2a", 0, 0, 0], ["Au", "4f", 0.25, 0.25, 0.5], ["Zn", "2b", 0.5, 0, 0]], "relaxed_in": "r²SCAN", "starting_structure": "a calculated one from the Alexandria database"}, "ground_state": {"method": "r²SCAN", "program": "dft", "energy_above_hull_meV_per_atom": 36, "magnetic_order": "none"}, "notes_on_the_results": {"notes": ["The parameters are for atoms at rest. Velocities are for the γ ray of 77.3 keV. The splitting has the sign of eQVzz, for the ground level's tabulated quadrupole moment Q of +547 mb (Stone, IAEA, INDC(NDS)-0833, 2021).", "At Au the isomer shift comes out as +1.12 mm/s.", "At Au the asymmetry is so near 1 that the quadrupole splitting and Vzz have no sign.", "By Löwdin's projections in the DFT code, Au's d orbitals hold 9.79 electrons, and dxy + dx²−y² − (dxz + dyz)/2 − dz² is 0.00, with z along the axis of Vzz. These counts move charge from anions to cations, so they compare only between sites with like neighbours, and to about 0.03 electron. A positive imbalance makes Vzz more positive, but uneven p orbitals, which aren't counted, often outweigh it.", "The isomer shift is against a source in Pt, from the density at the nucleus by a straight line that is fitted to the measured shifts of 12 sites. It misses those by nearly a fifth of their range, so the shift isn't given as a value.", "The remaining notes are on the crystal's structure and ground state.", "The crystal lies 36 meV per atom above another structure of this formula, one built by analogy with a form of CuAgAu₂, in space group P4/mmm."]}, "run_times": {"this_property": ["r²SCAN single point with electric field gradients (4 atoms, 15,200 k-points): 71 s on 16 vCPUs (Intel Xeon).", "r²SCAN single point with electric field gradients on a coarser k-mesh as a check (4 atoms, 5,880 k-points): 52 s on 4 vCPUs (Intel Xeon).", "r²SCAN single point (4 atoms, 3,072 k-points): 78 s on 4 vCPUs (Intel Xeon).", "Together these used 28 vCPU-minutes."]}}